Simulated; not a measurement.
{"formula": "BaGe2As2", "space_group": "P4_2mc", "property": "point defect", "of": {"defect": "Te on As's site"}, "method": {"name": "r²SCAN+rVV10 supercell at one k-point, searched from several starting structures in PBEsol, corrected for its size, and set against HSE06's band edges", "program": "VASP 6.6.1, with our DFT code for the band edges and the permittivity, and pydefect 0.10.1 for the correction", "known_error": "Twenty donors' levels were 0.15 eV from measured ones on average, but the seven deeper than 0.1 eV were 0.4 off and the worst 1.4; formation energies were 0.5 eV off for Schottky and Frenkel pairs, nearly all in halides, and a like calculation of neutral oxygen vacancies was 0.8 eV off."}, "notes": ["Charges from +3 to −1 were calculated, in a supercell of 60 atoms whose images lie 11.1 Å apart. There, at one mean-value k-point, away from Γ, VASP relaxed twelve defect structures with PBEsol, and then, with r²SCAN+rVV10, the best at each charge that the defect held. A relaxation stops, often at its first step in the second functional, once it is predicted to gain under 4 meV more in the first or 8 meV in the second, and that gain is counted. One that runs out of steps may have up to 50 meV left. The size correction (after Kumagai and Oba) uses a static permittivity of 17 to 21 by axis.", "Only the nearest neighbours are listed, so longer bonds may be left out."], "caution": "Some of these results are doubtful; see the notes after them.", "values": {"host_band_gap_eV": 0.7, "stable_charges": [1, 0], "transition_levels": [{"charges": "+1/0", "above_valence_band_eV": 0.69, "below_conduction_band_eV": 0.01, "kind": "shallow donor"}], "formation_energy_with_fermi_level_at_valence_band_top_eV": {"+1": 1.14, "0": 1.83}, "formation_energy_with_fermi_level_in_mid_gap_eV": 1.49, "growth_for_these_energies": {"favours_the_defect": "most", "chemical_potentials_from_elements_at_0_K_eV": {"Te": -1.28, "As": -0.11}, "in_equilibrium_with": ["elemental Ge", "solid GeAs from the Materials Project", "solid BaTe from the Materials Project"]}}, "structure": {"cell": {"a": 7.815, "c": 8.663}, "sites": [["Ba", "2a", 0, 0, 0], ["Ba", "2c", 0, 0.5, 0.023], ["Ge", "4e", 0.1633, 0.5, 0.6076], ["Ge", "4e", 0.3346, 0.5, 0.3673], ["As", "8f", 0.2307, 0.2457, 0.7555]], "relaxed_in": "r²SCAN+rVV10", "starting_structure": "a measured one from the Crystallography Open Database"}, "ground_state": {"method": "r²SCAN+rVV10", "program": "our DFT code", "energy_above_hull_meV_per_atom": 0, "magnetic_order": "none"}, "notes_on_the_results": {"notes": ["Aligned by the mean electrostatic potential, HSE06's valence-band top lies 0.15 eV below r²SCAN+rVV10's, and its conduction-band bottom 0.23 eV above r²SCAN+rVV10's, whose gap is 0.32 eV with the supercell's settings. Unless it is said below, a deep level stays put while those edges move, so its depth changes by that edge's shift.", "The level (+1/0) is shallow: no deeper state of its electron was found by a search that began in PBEsol, and a hydrogen-like model with a calculated band mass of 0.3 free-electron masses binds it by roughly 0.011 eV.", "At a charge of +1, it has 2 Ge at 2.64 Å, where As had 2 Ge at 2.42 Å.", "At a charge of −1 the extra electrons spread widely from each of the search's usual starting structures that settled in PBEsol, whose conduction band lies too low. So three distorted starting structures were relaxed again at a k-point where that band lies 0.44 eV higher. The lowest structure that kept those electrons localised gave no such state back at the usual k-point, with its atoms held. A DX centre isn't ruled out.", "The remaining notes are on the crystal's structure and ground state.", "In r²SCAN+rVV10, a gap as narrow as this crystal's is often half the real one, or less."]}, "run_times": {"this_property": ["Our DFT code, r²SCAN single point, 2 runs (20 atoms): 18 s (3×3×3 k-mesh) and 43 s (5×5×5 k-mesh) on 4 vCPUs (AMD EPYC).", "Our DFT code, r²SCAN single point with band energies, 2 runs (20 atoms, 48 k-points): 18 s (bands at 16 k-points) and 30 s (bands at 46 k-points) on 16 vCPUs (AMD EPYC).", "Our DFT code, r²SCAN single point with band energies (20 atoms, 32 k-points, bands at 4 k-points): 26 s on 4 vCPUs (AMD EPYC).", "Our DFT code, HSE06 single point with band energies (20 atoms, 32 k-points, bands at 1 k-point): 2.2 min on 32 vCPUs (AMD EPYC).", "Our DFT code, r²SCAN DFPT Γ-point phonons, permittivity and Born charges with their ground state (20 atoms, 5×5×5 k-mesh, further k-points of its own for the field's response): 7.5 min on 16 vCPUs (AMD EPYC).", "pydefect, finite-size charge corrections, 12 runs: 2 to 3 s each on 4 vCPUs, summing to 30 s.", "Its runs, timed or not, include those on the perfect crystal, and any on an element, but not those behind its hull of competing phases."]}}